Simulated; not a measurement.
{"formula": "CuO", "space_group": "C2/m", "property": "magnetic moments under pressure", "method": {"name": "r²SCAN, from cells of slightly less and more volume with the shape and atoms relaxed, at 0 K", "program": "dft", "known_error": "In our tests of r²SCAN on three strongly magnetic metals, the net moment's fall with pressure was within 12% of the measured one in two of them, but three times too small in YFe₂, and in 29 crystals whose d ln m/d ln V was 1 or more, another meta-GGA found no magnetic order in half, and typically differed by a factor of two in the rest."}, "notes": ["The remaining notes are on the crystal's structure and ground state.", "r²SCAN binds monovalent Cu in oxides too weakly against divalent Cu and the metal, by about 0.1 eV for each Cu atom in our test against measurement. So it makes Cu₂O unstable against CuO and Cu, though the real one is stable.", "Without a U, r²SCAN can turn an insulating oxide or halide with moments into a metal.", "r²SCAN can give a metal moments that are too large, or that the real one lacks, and can choose the wrong order."], "caution": "Some of these results are doubtful; see the notes after them.", "values": {"log_moment_slope_with_log_volume": 0.19, "hydrostatic_bulk_modulus_GPa": 134}, "structure": {"cell": {"a": 5.512, "b": 2.846, "c": 5.547, "beta": 115.44}, "sites": [["Cu", "2a", 0, 0, 0], ["Cu", "2d", 0, 0.5, 0.5], ["O", "4i", 0.1647, 0, 0.7594]], "relaxed_in": "r²SCAN", "starting_structure": "a calculated one from the Alexandria database"}, "ground_state": {"method": "r²SCAN", "program": "dft", "energy_above_hull_meV_per_atom": 102, "magnetic_order": "antiferromagnetic"}, "notes_on_the_results": {"notes": ["With 2% less and more volume (steps of 0.02 in ln V), and the shape and atoms relaxed, in the same magnetic order, the pressure changes by +2.81 and −2.54 GPa, which is a bulk modulus of 134 GPa. Each 1% of volume changes a by 0.57%, b by 0.17% and c by 0.45%, and the angles too.", "The integral of the spin density's size, which is 0.39 μB per atom, changes by −0.53% when squeezed and by +0.21% when stretched, so d ln m/d ln V is 0.19.", "Its elastic constants didn't settle whether the structure is mechanically stable, and these results are for it with its symmetry kept.", "The remaining notes are on the crystal's structure and ground state.", "The crystal lies 102 meV per atom above another structure of this formula, one from the Materials Project in space group C2/c. That structure was calculated in its measured magnetic order, which our search of orders doesn't reach."]}, "run_times": {"this_property": ["r²SCAN relaxation in a fixed cell, 9 runs (8 atoms, 1,134 k-points, spin-polarised): from 14 s (1 step) to 31 s (4 steps) on 16 vCPUs (AMD EPYC), summing to 3.2 min."]}}